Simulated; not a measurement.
{"formula": "NaGaCl4", "space_group": "P2_12_12_1", "property": "lattice thermal conductivity", "of": {"temperature_K": 300}, "method": {"name": "the phonons' Boltzmann equation with three-phonon, four-phonon and isotope scattering, and wave-like tunnelling between branches, on forces from r²SCAN+rVV10", "program": "The DFT code, phono3py 4.13 and FourPhonon 1.3, with our own scripts for the force constants", "known_error": "In our tests near 300 K, some in PBEsol, crystals that were too anharmonic for this method or had imaginary modes came out at 0.3 to 4 times the measured value."}, "notes": ["The crystal is taken as perfectly ordered, and any mixing of its elements on one kind of site, as in a solid solution, would usually lower the conductivity, and greatly if their masses differ widely.", "An element's sites are numbered in the order in which the structure lists them.", "Wavevectors q are in the reciprocal axes of the conventional cell.", "The remaining notes are on the crystal's structure and ground state.", "The gap of a halide in r²SCAN+rVV10 is typically 25 to 35% too narrow, by our tests."], "caution": "Some of these results are doubtful; see the notes after them.", "structure": {"cell": {"a": 6.125, "b": 9.675, "c": 10.06}, "sites": [["Na", "4a", 0.0594, 0.0373, 0.3684], ["Ga", "4a", 0.0339, 0.7369, 0.7128], ["Cl", "4a", 0.1371, 0.5586, 0.5966], ["Cl", "4a", 0.1722, 0.7293, 0.913], ["Cl", "4a", 0.1751, 0.9246, 0.6245], ["Cl", "4a", 0.1769, 0.7568, 0.2844]], "relaxed_in": "r²SCAN+rVV10", "starting_structure": "a calculated one from the Materials Project"}, "values": {"conductivity_W_per_m_K": null}, "ground_state": {"method": "r²SCAN+rVV10", "program": "dft", "energy_above_hull_meV_per_atom": 0, "magnetic_order": "none"}, "notes_on_the_results": {"notes": ["The conductivity isn't settled, since at 300 K the calculated widths of its phonons are on average 9.7% of their frequencies, and we trust this perturbation theory only up to 8%. The fitted force constants give no imaginary phonon.", "The solution itself came to 0.44 W/(m K), as a mean over directions. That and the figures below may be far off, and count as no values. In our tests, crystals that were too anharmonic mostly came out at 0.4 to 0.9 times their measured conductivities, but CuI at 4 times. The force constants were fitted to the forces in 70 randomly displaced supercells, with Born charges found by perturbation theory with r²SCAN.", "By direction, the solution came to 0.46 W/(m K) along a, 0.50 along b and 0.36 along c.", "The heat capacity is 1.55 MJ/(m³ K). In displacements as large as classical thermal motion's, the cubic forces are 22% of the harmonic ones. The strongest bonds set that figure, which says little of a loosely held atom. Over all the modes, most of which carry little heat, the phonons' widths are on average 9.7% of their frequencies. Four-phonon collisions make 22% of the scattering of those that carry the heat.", "Half of the heat is carried by phonons below 28 cm⁻¹, and nine tenths below 82, in a spectrum that reaches 398 and whose widest gap runs from 208 to 336. Half is carried by free paths of over 4.3 nm, in modes that hold 0.76% of the heat capacity. Half is carried by phonons that are faster than 1.6 km/s, and half by those that live longer than 2.6 ps. These medians follow whichever modes still carry the heat, so more scattering can raise them.", "By frequency, in steps of 20 cm⁻¹ from zero, the shares of the heat are 26, 44, 15, 5, 3, 1, 1 and 2%, with 3% above 160. By branch, counted from the lowest at each wavevector, the first 6 carry 20, 27, 21, 6, 5 and 2%, and the other 66 together 20%.", "These are the 8 modes with the largest shares of the heat on this mesh of 225 wavevectors, each with its number of equivalent wavevectors, its frequency, speed and lifetime, and their joint share: branch 3 at q = (1/9, 0, 0), ×2, 21 cm⁻¹, 3.3 km/s, 9.3 ps, 5.1%; branch 3 at q = (0, 1/5, 0), ×2, 23 cm⁻¹, 3.2 km/s, 7.1 ps, 4.2%; branch 2 at q = (0, 0, 1/5), ×2, 12 cm⁻¹, 1.9 km/s, 17 ps, 3.2%; branch 2 at q = (1/9, 1/5, 1/5), ×8, 21 cm⁻¹, 1.7 km/s, 6.2 ps, 3.0%; branch 2 at q = (1/9, 1/5, 0), ×4, 18 cm⁻¹, 1.9 km/s, 9.1 ps, 3.0%; branch 3 at q = (0, 0, 1/5), ×2, 20 cm⁻¹, 2.8 km/s, 5.5 ps, 2.4%; branch 3 at q = (1/9, 1/5, 0), ×4, 29 cm⁻¹, 2.9 km/s, 2.8 ps, 2.3%; branch 1 at q = (1/9, 0, 0), ×2, 11 cm⁻¹, 1.8 km/s, 12 ps, 2.0%. The modes nearest Γ also stand for the longer waves that the mesh misses, so their shares, and those of the lowest frequencies, depend on the mesh. The four-phonon rates are sampled at random, so the lifetime and share of a mode that is scattered mostly that way can be far off.", "It would be 14% higher without four-phonon scattering, 1% higher with one isotope of each element, and the same by relaxation times. Tunnelling between modes gives 53% of it, or 0.24 W/(m K), which is left out of the shares of the heat above. Our own correction for the longest sound waves, which phono3py's mesh samples poorly, gives 8% of the conductivity. In grains of 100 nm, whose walls scatter every phonon, it is 0.42 W/(m K), or 95% as much. That includes 0.24 W/(m K) of tunnelling, which was calculated again with the walls' scattering added to the modes' widths. Of the heat in those grains, tunnelling aside, half is carried below 29 cm⁻¹ and nine tenths below 86, and the lowest three branches carry 65%. With tunnelling, the conductivity within such a grain is 0.44 W/(m K) along a, 0.48 along b and 0.35 along c. Tunnelling isn't calculated again for the mean values without four-phonon scattering and with one isotope of each element, but is held at 0.24 W/(m K).", "By the fitted force constants, the lowest optical mode at Γ is 33 cm⁻¹, with 55% of its kinetic energy on Cl (19% on Cl2 and 15% on Cl3), 26% on Ga and 19% on Na; and the lowest mode of the waves that double the cell, at q = (0, 0, 1/2), is 23 cm⁻¹, moving the atoms mostly along b, with 59% of its kinetic energy on Cl (16% on Cl2 and 15% on Cl3), 29% on Ga and 12% on Na. Under 40 cm⁻¹ the fit can be off by tens of cm⁻¹, and can hide a weak instability. A mode can be low because its atoms are heavy, so these shares needn't show which atom is held most loosely.", "At 300 K its phonons are strongly damped. Heat then also shifts their frequencies, which is left out, and can change the value by a third or more.", "A separate calculation of its harmonic spectrum, by frozen waves, found no imaginary mode at its own wavevectors."]}, "run_times": {"this_property": ["Drawing of randomly displaced supercells: 2 s on 4 vCPUs (AMD EPYC).", "r²SCAN+rVV10 single point, 74 runs: from 6 s (72 atoms, 4 k-points) to 35 s (120 atoms, 4 k-points) on 16 vCPUs (AMD EPYC), summing to 20 min.", "r²SCAN DFPT permittivity and Born charges with their ground state (24 atoms, 16 k-points, further k-points of its own for the field's response): 18 s on 16 vCPUs (AMD EPYC).", "phono3py and FourPhonon, phonon Boltzmann transport with three-phonon scattering and randomly sampled four-phonon processes, after a fit of force constants to given forces (24 atoms, 225 three-phonon q-points): 6.5 min on 16 vCPUs (AMD EPYC).", "Together these used 7.0 vCPU-hours."]}}